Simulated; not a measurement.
{"formula": "Zr5Se8", "space_group": "Cm", "property": "plasma frequency and Fermi velocity", "method": {"name": "r²SCAN+rVV10", "program": "The DFT code and BoltzTraP2 26.3.1", "known_error": "In our tests on 28 metals, its plasma frequencies missed the measured ones by 13% in the median and were mostly too high, most of all in the magnets Fe and FeSn, at 1.7 and 2.6 times the measured."}, "notes": ["BoltzTraP2 interpolated the bands from 520 irreducible k-points. The sums over the Fermi surface are at 300 K, without spin–orbit coupling. The plasma frequency is Drude's, unscreened. All electrons are taken to have one mean free path λ, which isn't calculated. Correlations that make electrons heavier are left out."], "structure": {"cell": {"a": 25.493, "b": 3.732, "c": 6.46, "beta": 94.16}, "sites": [["Zr", "2a", 0, 0, 0], ["Zr", "2a", 0.1227, 0, 0.3792], ["Zr", "2a", 0.2575, 0, 0.7576], ["Zr", "2a", 0.5058, 0, 0.4963], ["Zr", "2a", 0.7567, 0, 0.2555], ["Se", "2a", 0.0707, 0, 0.7045], ["Se", "2a", 0.1909, 0, 0.0654], ["Se", "2a", 0.3185, 0, 0.4405], ["Se", "2a", 0.4383, 0, 0.1493], ["Se", "2a", 0.5709, 0, 0.1602], ["Se", "2a", 0.6898, 0, 0.575], ["Se", "2a", 0.8194, 0, 0.9407], ["Se", "2a", 0.9405, 0, 0.6397]], "relaxed_in": "r²SCAN+rVV10", "starting_structure": "a calculated one from the Alexandria database"}, "values": {"plasma_frequency_eV": 2.3, "rms_fermi_velocity_1e5_m_per_s": 3.31, "resistivity_times_mean_free_path_1e-16_ohm_m2": 31.9, "lowest_plasma_frequency_eV": 0.39, "highest_plasma_frequency_eV": 2.82, "resistivity_times_mean_free_path_along_best_axis_1e-16_ohm_m2": 20.4, "resistivity_times_mean_free_path_along_worst_axis_1e-16_ohm_m2": 968}, "ground_state": {"method": "r²SCAN+rVV10", "program": "dft", "energy_above_hull_meV_per_atom": 78, "magnetic_order": "none"}, "notes_on_the_results": {"notes": ["The plasma frequency is 2.82 eV along b, 2.79 along c and 0.39 normal to the bc plane, with a root mean square of 2.30. On their own k-mesh, these sums have 0.44 states per eV and atom at the Fermi level.", "The resistivity times λ is 20.4 × 10⁻¹⁶ Ω m² along b, 22.7 along c and 968 normal to the bc plane, with a harmonic mean of 31.9."]}, "run_times": {"this_property": ["r²SCAN+rVV10 single point with band energies, 5 runs (13 atoms, 144 k-points): from 29 s (bands at 88 k-points) to 96 s (bands at 520 k-points) on 16 vCPUs (AMD EPYC), summing to 4.9 min.", "BoltzTraP2, band interpolation and Boltzmann transport, 3 runs (13 atoms, 5 bands): from 3 s (88 irreducible k-points) to 4 s (520 irreducible k-points) on 4 vCPUs (AMD EPYC), summing to 11 s.", "Together these used 79 vCPU-minutes."]}}